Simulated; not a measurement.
{"formula": "PdCu4Au5", "space_group": "P4/mmm", "property": "Mössbauer parameters", "of": {"nucleus": "197Au"}, "method": {"name": "r²SCAN", "program": "dft", "known_error": "Those of linear gold(I) were 11 to 38% too small, and those of square-planar gold(III) up to 1.9 mm/s off, most of all where the measured one is near zero."}, "notes": ["Spin–orbit coupling is left out, which can move the gradients at and beside Au. In our tests it moved some heavy elements' by next to nothing, and Bi's in Bi₂Se₃ by over half."], "structure": {"cell": {"a": 2.912, "c": 17.506}, "sites": [["Pd", "1a", 0, 0, 0], ["Cu", "2g", 0, 0, 0.206], ["Cu", "2g", 0, 0, 0.402], ["Au", "1d", 0.5, 0.5, 0.5], ["Au", "2h", 0.5, 0.5, 0.1099], ["Au", "2h", 0.5, 0.5, 0.3041]], "relaxed_in": "r²SCAN", "starting_structure": "a calculated one from the Alexandria database"}, "values": {"sites": {"Au1": {"isomer_shift_mm_per_s": null, "quadrupole_splitting_mm_per_s": 0.58, "Vzz_1e21_V_per_m2": 5.46, "asymmetry": 0, "Vzz_axis": "along c"}, "Au2": {"isomer_shift_mm_per_s": null, "quadrupole_splitting_mm_per_s": 0.32, "Vzz_1e21_V_per_m2": 3.0, "asymmetry": 0, "Vzz_axis": "along c"}, "Au3": {"isomer_shift_mm_per_s": null, "quadrupole_splitting_mm_per_s": 0.52, "Vzz_1e21_V_per_m2": 4.87, "asymmetry": 0, "Vzz_axis": "along c"}}}, "ground_state": {"method": "r²SCAN", "program": "dft", "energy_above_hull_meV_per_atom": 9, "magnetic_order": "none"}, "notes_on_the_results": {"notes": ["The parameters are for atoms at rest. Velocities are for the γ ray of 77.3 keV. The splitting has the sign of eQVzz, for the ground level's tabulated quadrupole moment Q of +547 mb (Stone, IAEA, INDC(NDS)-0833, 2021). A site's number counts its element's sites in the structure's order.", "At Au1 the isomer shift comes out as +1.51 mm/s.", "At Au2 the isomer shift comes out as +1.07 mm/s.", "At Au3 the isomer shift comes out as +1.47 mm/s.", "By Löwdin's projections in the DFT code, Au1's d orbitals hold 9.77 electrons, and dxy + dx²−y² − (dxz + dyz)/2 − dz² is −0.01, with z along the axis of Vzz; Au2's d orbitals hold 9.75 electrons, and dxy + dx²−y² − (dxz + dyz)/2 − dz² is 0.00, with z along the axis of Vzz; Au3's d orbitals hold 9.76 electrons, and dxy + dx²−y² − (dxz + dyz)/2 − dz² is −0.01, with z along the axis of Vzz. These counts move charge from anions to cations, so they compare only between sites with like neighbours, and to about 0.03 electron. A positive imbalance makes Vzz more positive, but uneven p orbitals, which aren't counted, often outweigh it.", "The isomer shift is against a source in Pt, from the density at the nucleus by a straight line that is fitted to the measured shifts of 12 sites. It misses those by nearly a fifth of their range, so the shift isn't given as a value."]}, "run_times": {"this_property": ["r²SCAN single point with electric field gradients (10 atoms, 2,646 k-points): 2.5 min on 4 vCPUs (Intel Xeon).", "r²SCAN single point with electric field gradients on a coarser k-mesh as a check (10 atoms, 1,296 k-points): 29 s on 4 vCPUs (Intel Xeon).", "r²SCAN single point (10 atoms, 576 k-points): 29 s on 4 vCPUs (AMD EPYC).", "Together these used 14 vCPU-minutes."]}}